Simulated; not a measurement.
{"formula": "Y7Co2S2", "space_group": "Imm2", "property": "relaxed structure and formation energy", "method": {"name": "r²SCAN", "program": "dft", "known_error": "On magnetic metals in our tests, it missed measured formation enthalpies by 0.08 eV per atom and volumes by 2% on average. Its competing phases and elements may have used any of our builds. Put on one zero, their energies agreed within 0.13 meV per atom in nine of ten, but about one magnetic run in fifty ended in another state."}, "notes": ["The hull is built from a list of measured and predicted phases of these elements, in the same method. Most of those were relaxed by a learned potential and then loosely by DFT, which in a few left the potential's cell as it was.", "In our tests the cohesive energies of 22 transition metals missed by 0.4 eV per atom on average, and a compound carries its elements' errors in proportion.", "The states at the Fermi level are averaged over about 0.1 eV.", "A label such as Y1 counts that element's sites, in the structure's order.", "Our list of phases has no other structure of this formula, so none was compared.", "r²SCAN can give a metal moments that are too large, or that the real one lacks, and can choose the wrong order."], "values": {"formation_energy_eV_per_atom": -0.807, "energy_above_hull_meV_per_atom": 68, "cohesive_energy_eV_per_atom": 4.83, "band_gap_eV": 0.0, "states_at_fermi_level_per_eV_per_atom": 0.58, "unenhanced_sommerfeld_coefficient_mJ_per_K2_per_mol_of_atoms": 1.37, "density_g_per_cm3": 5.08, "volume_Å3_per_atom": 23.9, "magnetic_order": "antiferromagnetic", "kind_of_order_is_decided_in_this_method": true, "net_moment_μB_per_formula_unit": 0.0, "dimensions_of_bonding": 3, "is_polar": true, "nearest_neighbours_Å": {"Y–Co": 2.82, "Y–S": 2.88}, "neighbours": {"Y1": "3 S (2 at 2.89 and 1 at 3.40 Å, the nearest two 80° apart) and 10 Y (4 at 3.53, 4 at 3.64 and 2 at 3.73 Å)", "Y2": "2 Co at 2.83 Å, 3 S (1 at 2.90 and 2 at 2.95 Å) and 8 Y at 3.45 to 3.73 Å", "Y3": "3 Co (2 at 2.82 and 1 at 2.89 Å), 1 S at 3.15 Å and 8 Y at 3.45 to 3.59 Å", "Y4": "2 S at 2.88 Å, 2 Co at 2.88 Å and 9 Y at 3.45 to 3.73 Å", "Co": "7 Y at 2.82 to 2.89 Å", "S1": "7 Y (4 at 2.88, 2 at 2.90 and 1 at 3.40 Å)", "S2": "8 Y (2 at 2.89, 4 at 2.95 and 2 at 3.15 Å)"}, "shortest_distances_of_other_pairs_Å": {"Co–Co": 3.73}, "lowest_mixture_of_other_formulas": [{"formula": "Y2CoS", "space_group": "Cmcm", "share_of_atoms": 0.727, "formation_energy_eV_per_atom": -1.203, "structure_is_from": "Alexandria"}, {"formula": "Y", "share_of_atoms": 0.273}], "energy_above_that_mixture_meV_per_atom": 68}, "structure": {"cell": {"a": 3.733, "b": 15.201, "c": 9.265}, "sites": [["Y", "2a", 0, 0, 0], ["Y", "4d", 0, 0.1186, 0.3888], ["Y", "4d", 0, 0.3118, 0.5966], ["Y", "4d", 0, 0.3707, 0.2375], ["Co", "4d", 0, 0.2415, 0.8859], ["S", "2a", 0, 0, 0.6333], ["S", "2b", 0, 0.5, 0.7385]], "relaxed_in": "r²SCAN", "before_relaxation": {"source": "a guess, made by putting other elements into a known structure and scaling its cell", "space_group": "Imm2", "cell": {"a": 3.774, "b": 14.78, "c": 9.125}, "sites": [["Y", "2a", 0, 0, 0], ["Y", "4d", 0, 0.1227, 0.4107], ["Y", "4d", 0, 0.3161, 0.6207], ["Y", "4d", 0, 0.3622, 0.2549], ["Co", "4d", 0, 0.238, 0.9233], ["S", "2a", 0, 0, 0.6556], ["S", "2b", 0, 0.5, 0.7541]]}}, "notes_on_the_results": {"notes": ["DFT reaches this structure both by itself and after a learned potential has taken the relaxation's first steps. No distortion of lower symmetry was looked for, except any that an order of spins or orbitals brings, so the crystal may be unstable against one.", "Through its 1 to 3 S, each Y shares a face with 0 to 1 Y, edges with 0 to 2 Y, and corners with 7 to 16 Y (Y–S–Y 69 to 141°). That count leaves out Co.", "The formation energy is relative to hcp Y (ferromagnetic in r²SCAN, unlike the real metal; the moments lower that metal by about 40 meV per Y atom), ferromagnetic fcc Co (lower in r²SCAN than its usual form) and orthorhombic S₈."]}, "run_times": {"relaxation_and_ground_state": ["The learned potential PET-OMat, first guess at the structure, which DFT may not use (11 atoms): 8 s on 4 vCPUs (Intel Xeon).", "r²SCAN single point, 3 runs (11 atoms): from 20 s to 31 s (both of those: 40 k-points, spin-polarised) on 4 vCPUs (AMD EPYC), summing to 71 s.", "r²SCAN single point, 17 runs (spin-polarised): from 15 s (11 atoms, 288 k-points, light settings) to 5.2 min (44 atoms, 96 k-points, light settings) on 16 vCPUs, summing to 26 min.", "r²SCAN relaxation, 5 runs (spin-polarised): from 34 s (11 atoms, 81 k-points, 6 steps) to 3.1 min (44 atoms, 40 k-points, 6 steps) on 16 vCPUs (AMD EPYC), summing to 6.7 min.", "r²SCAN single point with band energies (22 atoms, 192 k-points, bands at 114 k-points, spin-polarised): 3.1 min on 16 vCPUs (AMD EPYC).", "Together these used 9.5 vCPU-hours."]}}